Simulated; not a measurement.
{"formula": "Ba2CoO4", "space_group": "Cmcm", "property": "magnetocrystalline anisotropy and orbital moments", "method": {"name": "r²SCAN with spin–orbit coupling, in the projected form, by second variation", "program": "dft", "known_error": "On insulators with first-row d³ or high-spin d⁵ ions in our tests, it missed the measured anisotropy by up to 0.35 meV per magnetic atom. On eight of those in the DFT code, second variation missed by up to 0.13 meV, which was half of that crystal's measured value, and gave the wrong sign for one with a tiny anisotropy. r²SCAN has no unique form for spins that can tilt. On 60 random magnets with small cells, in the DFT code but with older PAW data and coarser k-meshes, the spin–orbit part in its multicollinear form, which we trust less, differed from the projected form's by a median of 21%, and had the other sign for 6. In the projected form, second variation came within 10% of self-consistent runs for 56 of the 58 of those that had both."}, "notes": ["These values belong to the calculated collinear order, which may well not be the real one, and another order would have others.", "In the calculated order, spins are opposed in half of the Co–Co pairs at 4.42 Å and in half at 5.56 Å. The real crystal's pattern can be another.", "The anisotropy is for 0 K, and includes the dipolar energy. We haven't tested the orbital moments against measurements.", "An element's sites are numbered as they come in the structure.", "The remaining notes are on the crystal's structure and ground state.", "In our tests on oxides, the gap in r²SCAN with a U missed measured ones by 0.5 eV on average, and was about as often too wide as too narrow.", "r²SCAN+U can choose the wrong magnetic order, or give one to a crystal that really has none."], "caution": "The crystal's structure or ground state is in some doubt; see the notes after the results.", "structure": {"cell": {"a": 8.078, "b": 11.848, "c": 5.703}, "sites": [["Ba", "8g", 0.2428, 0.1413, 0.25], ["Co", "4c", 0, 0.8574, 0.25], ["O", "8f", 0, 0.2386, 0.5049], ["O", "8g", 0.1943, 0.9277, 0.25]], "relaxed_in": "r²SCAN+U (U = 2.3 eV on Co)", "starting_structure": "a calculated one from the Alexandria database"}, "values": {"anisotropy_constant_MJ_per_m3": 0.13, "anisotropy_energy_meV_per_magnetic_atom": 0.11, "easy_axis": "[0 1 0.08]", "hard_axis": "[0 −0.02 1]", "direction_is_clear_of_the_known_error": false, "orbital_moments_μB": {"spins along [0 1 0.08]": {"Co": 0.039, "O1": 0.002, "O2": 0.004}, "spins along a": {"Co": 0.04, "O1": 0.005, "O2": -0.001}}}, "ground_state": {"method": "r²SCAN+U", "program": "dft", "energy_above_hull_meV_per_atom": 122, "magnetic_order": "antiferromagnetic"}, "notes_on_the_results": {"notes": ["Spin–orbit coupling is added to the collinear state by second variation. In r²SCAN the spin moments within atomic spheres are Co ±2.89, O1 ±0.38, O2 ±0.40 μB. This calculation leaves out the U, so its moments and gap differ from the ground state's. The magnetic atoms are taken to be those of Co. Without spin–orbit coupling, and on a rough k-mesh, the gap is about 1.3 eV.", "The easiest direction comes out as [0 1 0.08]. Spins along a cost 0.114 meV per magnetic atom more, and along [0 −0.02 1], the hardest, 0.203. The barrier between the first two is K = 0.134 MJ/m³. In our tests on insulators semilocal functionals have missed by as much as this K, so which direction is easiest is in some doubt. The order has less symmetry than the crystal, and these directions are for one of its domains.", "In meV per magnetic atom, the energy along a less that along [0 1 0.08] is made of +0.128 from spin–orbit coupling in second variation and −0.014 from the dipolar fields between the atoms (without a sample's shape). Half the change in each element's spin–orbit energy is Ba +0.045, Co +0.052, O +0.024. That splits what two elements cause together equally between them, and would add up to the first part if second order were exact.", "Orbital moments are means over a site's atoms, projected on orthogonalised (Löwdin) atomic orbitals, in second variation, and positive where parallel to the atom's spin.", "The dipolar part is summed over the spin density of the run without spin–orbit coupling. It leaves out each atom's field on itself, taking an atom to be all the points that lie nearest to it. With touching spheres as the atoms, it would be −0.007 meV per magnetic atom, in place of −0.014.", "In its projected form, r²SCAN sees the spin density only along the direction that is being tested, so a tilt of the spins away from that direction has no exchange field.", "The finest k-mesh has 144 points, with a smearing of 0.05 eV. The directions are compared by their free energies at that smearing. The PAW data and the cutoff, of 594 eV, are the defaults of the DFT code.", "The remaining notes are on the crystal's structure and ground state.", "The crystal lies 122 meV per atom above another structure of this formula, one from the Materials Project in space group P2_1/c."]}, "run_times": {"this_property": ["r²SCAN single point (28 atoms, 18 k-points, spin-polarised): 11 s on 8 vCPUs (Intel Xeon).", "NumPy and SciPy, dipolar sum over the spin density: 16 s on 8 vCPUs (Intel Xeon).", "r²SCAN single point with force-theorem magnetic anisotropy, continued from the converged state, 2 runs (28 atoms, 18 k-points, spin-polarised): 48 s and 2.5 min (144-point k-mesh for the non-self-consistent bands) on 8 vCPUs (Intel Xeon).", "Together these used 30 vCPU-minutes."]}}